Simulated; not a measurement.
{"formula": "La2FeCo3Si4", "space_group": "P-4m2", "property": "electric field gradients and quadrupole couplings", "method": {"name": "r²SCAN", "program": "dft", "known_error": "In our tests on 74 crystals, none a known magnet or with a U, 83 quadrupole couplings lay typically 10% from the measured ones, but small ones can be far off, and in four salts with nearly degenerate d orbitals Fe's Mössbauer splittings were mostly 1.6 to 3 times too large."}, "notes": ["The gradients are for atoms at rest. Vzz is the tensor's principal value of largest size. A coupling is the size of eQVzz/h, for the isotope's tabulated quadrupole moment Q (Stone, IAEA, INDC(NDS)-0833, 2021). A site's number counts its element's sites in the structure's order.", "The gradients are those of the magnetic state, whose order, uneven filling of the orbitals or slight distortion can give a site a gradient or an asymmetry that the structure's symmetry forbids. Where it makes a site's atoms differ, the largest is given. An NQR line leaves out the hyperfine field of that order, which would split it.", "The remaining notes are on the crystal's structure and ground state.", "r²SCAN puts the magnetic metals Cr, Fe and Co too low in energy beside many of their compounds, so one that has been made can seem unstable, most of all where that element is among its competing phases.", "r²SCAN can give a metal moments that are too large, or that the real one lacks, and can choose the wrong order."], "caution": "Some of these results are doubtful; see the notes after them.", "structure": {"cell": {"a": 4.047, "c": 10.016}, "sites": [["La", "2g", 0, 0.5, 0.2526], ["Fe", "1a", 0, 0, 0], ["Co", "1b", 0.5, 0.5, 0], ["Co", "1c", 0.5, 0.5, 0.5], ["Co", "1d", 0, 0, 0.5], ["Si", "2g", 0, 0.5, 0.6082], ["Si", "2g", 0, 0.5, 0.888]], "relaxed_in": "r²SCAN", "starting_structure": "a guess, made by putting other elements into another crystal's structure, and relaxing or resizing it with learned potentials"}, "values": {"sites": {"La": {"Vzz_1e21_V_per_m2": -7.36, "asymmetry": 0.07, "isotope": "139La", "quadrupole_coupling_size_MHz": 36.7, "highest_NQR_line_MHz": 7.85}, "Fe": {"Vzz_1e21_V_per_m2": -2.18, "asymmetry": 0.27}, "Co1": {"Vzz_1e21_V_per_m2": -0.16, "asymmetry": 0.52, "Vzz_axis": "at right angles to c", "isotope": "59Co", "quadrupole_coupling_size_MHz": 1.67, "highest_NQR_line_MHz": 0.348}, "Co2": {"Vzz_1e21_V_per_m2": -3.76, "asymmetry": 0.51, "Vzz_axis": "along c", "isotope": "59Co", "quadrupole_coupling_size_MHz": 38.2, "highest_NQR_line_MHz": 7.96}, "Co3": {"Vzz_1e21_V_per_m2": -3.83, "asymmetry": 0.7, "Vzz_axis": "along c", "isotope": "59Co", "quadrupole_coupling_size_MHz": 38.9, "highest_NQR_line_MHz": 7.89}, "Si1": {"Vzz_1e21_V_per_m2": 3.5, "asymmetry": 0.1}, "Si2": {"Vzz_1e21_V_per_m2": 3.77, "asymmetry": 0.39}}}, "ground_state": {"method": "r²SCAN", "program": "dft", "energy_above_hull_meV_per_atom": 18, "magnetic_order": "antiferromagnetic", "kind_of_order_is_decided_in_this_method": false}, "notes_on_the_results": {"notes": ["At Co1, a coarser mesh of k-points changes the gradient by 6%.", "By Löwdin's projections, Co1's d orbitals hold 7.91 electrons, and dxy + dx²−y² − (dxz + dyz)/2 − dz² is +0.03, with z along the axis of Vzz; Co2's d orbitals hold 7.94 electrons, and dxy + dx²−y² − (dxz + dyz)/2 − dz² is −0.17, with z along the axis of Vzz; Co3's d orbitals hold 7.95 electrons, and dxy + dx²−y² − (dxz + dyz)/2 − dz² is −0.18, with z along the axis of Vzz. These counts move charge from anions to cations, so they compare only between sites with like neighbours, and to about 0.03 electron. A positive imbalance makes Vzz more positive, but uneven p orbitals, which aren't counted, often outweigh it.", "At La, Fe, Si1 and Si2, a coarser mesh of k-points may change the gradient by up to a quarter, or by 0.04 × 10²¹ V/m² where it is small.", "The remaining notes are on the crystal's structure and ground state.", "The magnetic order is undecided, since the lowest states are too close to rank with confidence.", "In its magnetic order, a distortion strains the crystal by up to 0.8%, which is averaged out in the structure that is given."]}, "run_times": {"this_property": ["r²SCAN single point with electric field gradients, 2 runs (20 atoms, spin-polarised): 3.2 min (280 k-points) and 5.7 min (630 k-points) on 16 vCPUs (AMD EPYC).", "r²SCAN single point (20 atoms, 288 k-points, spin-polarised): 3.5 min on 16 vCPUs (AMD EPYC).", "Together these used 3.3 vCPU-hours."]}}